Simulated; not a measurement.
{"formula": "Sc9HfAl2", "space_group": "P4/mmm", "property": "relaxed structure and formation energy", "method": {"name": "r²SCAN", "program": "dft", "known_error": "On alloys and other crystals with few anions or none in our tests, it missed measured formation enthalpies by 0.05 eV per atom and volumes by 1.5% on average. Its competing phases and elements may have used any of our builds. Put on one zero, their energies agreed within 0.13 meV per atom in nine of ten, but about one magnetic run in fifty ended in another state."}, "notes": ["A learned potential took the relaxation's first steps, and DFT finished it. No distortion of lower symmetry was looked for, except any that an order of spins or orbitals brings, so the crystal may be unstable against one.", "The values with spin–orbit coupling rest on a further run, with no atom moved and the spins started along c. All the others leave it out.", "The hull is built from a list of measured and predicted phases of these elements, in the same method. Most of those were relaxed by a learned potential and then loosely by DFT, which in a few left the potential's cell as it was.", "In our tests the cohesive energies of 22 transition metals missed by 0.4 eV per atom on average, and a compound carries its elements' errors in proportion.", "The states at the Fermi level are averaged over about 0.1 eV.", "A label such as Sc1 counts that element's sites, in the structure's order.", "The formation energy is relative to hcp Sc (ferromagnetic in r²SCAN, unlike the real metal; the moments lower that metal by about 40 meV per Sc atom), hcp Hf and fcc Al.", "Our list of phases has no other structure of this formula, so none was compared.", "r²SCAN can give a metal moments that are too large, or that the real one lacks, and can choose the wrong order."], "structure": {"cell": {"a": 4.472, "c": 13.549}, "sites": [["Sc", "1a", 0, 0, 0], ["Sc", "2e", 0, 0.5, 0.5], ["Sc", "2g", 0, 0, 0.3395], ["Sc", "4i", 0, 0.5, 0.1708], ["Hf", "1c", 0.5, 0.5, 0], ["Al", "2h", 0.5, 0.5, 0.3367]], "relaxed_in": "r²SCAN", "before_relaxation": {"source": "a calculated one from the Alexandria database", "space_group": "P4/mmm", "cell": {"a": 4.449, "c": 13.516}, "sites": [["Sc", "1a", 0, 0, 0], ["Sc", "2e", 0, 0.5, 0.5], ["Sc", "2g", 0, 0, 0.339], ["Sc", "4i", 0, 0.5, 0.1703], ["Hf", "1c", 0.5, 0.5, 0], ["Al", "2h", 0.5, 0.5, 0.3372]]}}, "values": {"formation_energy_eV_per_atom": -0.13, "energy_above_hull_meV_per_atom": 68, "cohesive_energy_eV_per_atom": 4.28, "band_gap_eV": 0.0, "states_at_fermi_level_per_eV_per_atom": 0.92, "unenhanced_sommerfeld_coefficient_mJ_per_K2_per_mol_of_atoms": 2.16, "density_g_per_cm3": 3.9, "volume_Å3_per_atom": 22.58, "magnetic_order": "antiferromagnetic", "kind_of_order_is_decided_in_this_method": true, "net_moment_μB_per_formula_unit": 0.0, "formation_energy_with_spin_orbit_eV_per_atom": -0.131, "band_gap_with_spin_orbit_eV": 0.0, "states_at_fermi_level_with_spin_orbit_per_eV_per_atom": 0.91, "dimensions_of_bonding": 3, "is_polar": false, "nearest_neighbours_Å": {"Sc–Sc": 3.12, "Sc–Al": 3.15, "Sc–Hf": 3.16}, "neighbours": {"Sc1": "4 Hf at 3.16 Å and 8 Sc at 3.22 Å [cuboctahedron]", "Sc2": "8 Sc (4 at 3.12 and 4 at 3.16 Å) and 4 Al at 3.15 Å [cuboctahedron]", "Sc3": "8 Sc (4 at 3.12 and 4 at 3.20 Å) and 4 Al at 3.16 Å [cuboctahedron]", "Sc4": "8 Sc (4 at 3.16, 2 at 3.20 and 2 at 3.22 Å), 2 Al at 3.17 Å and 2 Hf at 3.22 Å [cuboctahedron]", "Hf": "12 Sc (4 at 3.16 and 8 at 3.22 Å) [cuboctahedron]", "Al": "12 Sc (4 at 3.15, 4 at 3.16 and 4 at 3.17 Å) [cuboctahedron]"}, "lowest_mixture_of_other_formulas": [{"formula": "Sc3Al", "space_group": "P6_3/mmc", "share_of_atoms": 0.667, "formation_energy_eV_per_atom": -0.295, "structure_is_from": "the Materials Project"}, {"formula": "Sc", "share_of_atoms": 0.233}, {"formula": "ScHf5", "space_group": "P-62m", "share_of_atoms": 0.1, "formation_energy_eV_per_atom": -0.006, "structure_is_from": "the Materials Project"}], "energy_above_that_mixture_meV_per_atom": 68}, "run_times": {"relaxation_and_ground_state": ["The learned potential PET-MAD, first guess at the structure, which DFT may not use (12 atoms): 12 s on 4 vCPUs (AMD EPYC).", "r²SCAN single point, 10 runs (12 atoms): from 15 s (243 k-points, light settings) to 89 s (243 k-points, spin-polarised, light settings) on 4 vCPUs (AMD EPYC), summing to 7.4 min.", "r²SCAN single point, 10 runs (spin-polarised): from 17 s (12 atoms, 243 k-points, light settings) to 4.1 min (24 atoms, 100 k-points, light settings) on 16 vCPUs (AMD EPYC), summing to 10 min.", "r²SCAN relaxation, 2 runs (12 atoms, spin-polarised): 33 s (144 k-points, 5 steps) and 35 s (324 k-points, 4 steps) on 16 vCPUs (AMD EPYC).", "r²SCAN single point with band energies (24 atoms, 162 k-points, bands at 75 k-points, spin-polarised): 82 s on 16 vCPUs (AMD EPYC).", "r²SCAN single point with density of states (24 atoms, 50 k-points, 400-point k-mesh for the density of states, spin-polarised): 43 s on 16 vCPUs (AMD EPYC).", "r²SCAN+SOC single point with density of states (24 atoms, 50 k-points, 400-point k-mesh for the density of states): 2.7 min on 16 vCPUs (AMD EPYC).", "Together these used 4.8 vCPU-hours."]}}